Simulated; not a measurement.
{"material": "amorphous SiO₂/largely crystalline HfO₂ with an oxide layer of Gd, at 3.6×10¹⁴ cations/cm²", "family": "thinner and thicker dipole layers between amorphous silica and largely crystalline hafnia", "design": {"dopant": "Gd", "codopant": null, "share": 50, "cations": 4}, "added_cations_1e14_per_cm2": {"Gd": 3.63}, "method": "Learned potentials made this structure. NEP89 quenched the two films, and PET-MAD relaxed them, and then, with every mass set to 25 u, melted the middle of the stack at 5000 K, held it at 3200 K for 4.5 ps, cooled it to 1400 K in 9 ps and then to 100 K, and relaxed it. r²SCAN in VASP at 420 eV (PAW, Γ point, dipole correction) then relaxed it for up to 12 steps, towards 0.12 eV/Å. Atoms tagged 0 stayed where the potentials put them, and those tagged 2 moved as one body. A threshold shift is the vacuum step of a blank, which is the same stack with a layer of HfO₂, less this stack's. The learned potential is poor for open 4f shells, so it melted Y in place of Gd, and only the DFT relaxation tells the two apart. There Gd is trivalent, with its 4f electrons held in the core, so their levels are left out of the gap. Our DFT code has no PAW file of Eu, Gd or Yb with 4f in the core, so VASP calculated these cells. The undoped ones are our DFT code's. The blank's layer has as many cations as this one. What HSE06 adds to the blank is taken from a blank with eight. No cell was tested for whether bonds still join the silica to the hafnia.", "check_against_measurements": "At this dose the method failed its check. With La, Al and Y, mean shifts from the blank were 0.165 V off, where predicting no shift gives 0.166, though the three came out in the measured order. From the stack with no layer, which wasn't the check's zero, they were 0.05 V off. The measured values were interpolated or scaled from other doses, and the other elements and quantities are unchecked at this one. Measured with Gd alone, in other stacks: about −0.35 V from a cap of unknown dose, though +0.11 V without the gate's silicon overlayer (Caraveo-Frescas et al., Applied Physics Letters, 2012).", "limits": "There is no silicon channel, gate metal or fixed charge, and the layer was put at the interface by hand. The potentials have no explicit long-range electrostatics. PET-MAD's energies favour large dipoles more than r²SCAN's do, so it probably exaggerates differences between layers. The slab's free faces can set its gap. The melt's height is fixed by an assumed volume for each oxide, which the added thickness mostly repeats.", "note": "This is one small glass. Its step scatters from glass to glass by 0.6 to 1.2 V, depending on the layer, so only the mean of many is a prediction. A state's shares are of its weight inside VASP's PAW spheres, and another division would give other shares.", "zero_of_the_shifts": "The blank only adds HfO₂ to HfO₂, which should shift nothing, yet its vacuum step lies 0.21 ± 0.05 V from that of the stack with no layer, for an unknown cause. So the zero of these shifts is unsure by about that much, and those from the blank were mostly more negative than the measured ones.", "threshold_shift_of_all_cells_V": {"mean": -0.266, "standard_error": 0.08, "cells": 127, "mean_from_the_stack_with_no_layer": -0.051}, "r2SCAN": {"vacuum_step_hafnia_less_silica_eV": -3.31, "slab_gap_eV": 2.645, "highest_filled_state_shares": {"Si": 0.01, "O": 0.95, "Hf": 0.0, "Gd": 0.04}, "lowest_empty_state_shares": {"Si": 0.0, "O": 0.14, "Hf": 0.86, "Gd": 0.0}, "threshold_shift_V": 1.954, "largest_force_left_eV_per_angstrom": 0.74, "dopants": {"Gd": {"effective_coordination_number": 4.29, "oxygen_bond_angstrom": 2.236, "share_of_its_oxygens_on_Si": 0.83, "share_of_its_oxygens_on_Hf": 0.33}}, "Si_O_Si_bridges": 37, "oxygens_on_one_Si": 23, "O_O_bonds": 0}, "structure_from_the_learned_potentials": {"cell_angstrom": [10.5, 10.5, 28.0], "elements": "Si Si O O O O Si Si O Si Si Si O O Si O O O O O Si Si Si O Si Si O O Si Si O Si O O O O O Si Si O O O O O O O O O O O Si O Si O O O Si O O O Si O O O O O O O O Si Si O O O O O O O O Hf Hf O Hf Hf O O Hf O O Hf Hf O O O Hf O O O O O O O Hf O O Hf Hf Hf Hf O O Hf Hf O O O Hf Hf O O O O O O Hf O O Hf Hf O O O O Hf O O Hf O O O Hf O Hf O Gd O Gd Gd O O O O O Gd", "tags": "0101000101110111110101010110000011101111000110111011010110100001100110101222221122222221122112121212111111122221122122211121221212122111112211111111111111", "positions_angstrom": [[0.085, 1.847, 6.359], [1.064, 8.125, 9.395], [5.733, 1.923, 9.022], [0.534, 1.66, 11.114], [9.48, 2.924, 5.728], [9.494, 8.159, 6.299], [8.336, 3.964, 6.355], [0.861, 7.192, 15.884], [6.788, 7.422, 6.069], [3.406, 3.998, 11.336], [6.795, 1.768, 10.222], [3.151, 7.608, 14.414], [6.843, 3.628, 5.78], [4.25, 5.304, 11.516], [2.56, 9.199, 12.05], [1.775, 4.144, 11.292], [1.562, 7.109, 14.466], [10.193, 6.155, 16.24], [8.656, 5.58, 6.25], [8.275, 9.655, 15.307], [0.212, 9.227, 6.65], [0.45, 3.246, 11.186], [4.4, 2.756, 8.627], [6.541, 4.944, 13.833], [8.275, 7.118, 6.731], [8.773, 7.521, 9.907], [3.299, 8.995, 15.374], [4.267, 8.167, 5.288], [3.259, 9.254, 6.038], [3.869, 7.798, 8.406], [1.657, 8.867, 5.927], [5.261, 3.991, 6.041], [5.996, 8.704, 12.398], [7.848, 6.573, 10.825], [3.296, 7.915, 12.827], [4.216, 2.88, 5.416], [3.03, 4.257, 17.154], [5.44, 10.173, 12.2], [0.392, 3.056, 14.093], [3.676, 3.207, 9.955], [1.594, 2.156, 5.81], [10.28, 0.24, 6.163], [2.362, 7.375, 8.834], [4.776, 7.904, 9.709], [0.371, 8.719, 16.234], [8.092, 7.309, 8.351], [8.342, 1.617, 9.593], [3.71, 2.944, 12.613], [6.833, 3.071, 11.164], [3.715, 9.208, 7.608], [6.065, 4.14, 15.103], [8.979, 9.016, 10.571], [5.203, 6.975, 5.967], [7.068, 2.827, 15.167], [8.313, 3.641, 7.935], [3.811, 10.216, 11.837], [9.238, 6.094, 17.67], [0.012, 2.103, 7.961], [10.38, 7.074, 9.724], [4.516, 6.73, 7.407], [3.172, 1.799, 6.087], [5.078, 5.465, 5.341], [3.427, 1.845, 7.698], [10.19, 3.658, 12.693], [9.936, 3.711, 10.003], [3.462, 0.288, 5.531], [4.916, 3.97, 7.653], [4.041, 6.461, 15.121], [6.323, 0.473, 11.076], [9.313, 2.744, 8.829], [3.272, 2.974, 14.142], [0.502, 9.185, 8.269], [0.317, 9.56, 18.771], [4.257, 4.291, 20.9], [1.781, 2.536, 22.657], [4.59, 6.041, 22.711], [9.84, 2.534, 22.712], [1.781, 6.038, 22.658], [3.078, 1.676, 15.117], [6.71, 7.82, 18.609], [3.147, 9.538, 21.184], [7.03, 9.54, 22.656], [5.735, 7.787, 22.286], [0.483, 4.283, 22.287], [4.257, 0.789, 20.9], [1.729, 7.789, 20.699], [0.482, 7.785, 22.286], [2.136, 7.06, 16.971], [8.362, 1.282, 13.158], [0.486, 0.784, 22.287], [8.398, 9.537, 21.184], [7.912, 1.022, 16.942], [5.645, 0.451, 13.655], [9.51, 0.786, 20.899], [3.873, 2.314, 17.047], [6.98, 7.784, 20.699], [2.632, 0.618, 17.278], [1.781, 9.536, 22.657], [8.064, 9.658, 18.879], [7.031, 6.04, 22.659], [9.907, 3.355, 15.344], [2.961, 9.165, 18.922], [6.801, 4.378, 18.558], [4.52, 3.521, 15.107], [5.512, 2.729, 18.323], [1.4, 7.864, 18.72], [1.674, 4.407, 18.643], [3.146, 6.04, 21.184], [5.732, 0.787, 22.287], [4.589, 9.537, 22.711], [7.027, 2.536, 22.656], [7.265, 0.763, 14.665], [9.156, 9.632, 17.052], [9.84, 6.035, 22.709], [1.73, 4.288, 20.701], [5.23, 7.837, 17.117], [8.396, 2.534, 21.185], [8.397, 6.035, 21.184], [4.587, 2.541, 22.712], [5.594, 9.622, 18.816], [2.752, 2.513, 18.986], [5.225, 0.707, 16.863], [9.507, 4.283, 20.9], [8.039, 2.558, 18.996], [3.147, 2.54, 21.184], [6.979, 0.787, 20.7], [0.28, 2.871, 18.367], [5.732, 4.289, 22.288], [9.228, 2.628, 17.049], [6.977, 4.289, 20.701], [5.586, 6.005, 18.767], [1.73, 0.79, 20.699], [9.508, 7.786, 20.897], [4.157, 9.537, 17.278], [8.532, 4.585, 17.339], [0.161, 6.031, 18.64], [6.64, 0.892, 18.538], [1.853, 3.775, 14.29], [4.258, 7.789, 20.898], [9.84, 9.535, 22.711], [1.183, 0.941, 18.604], [8.129, 6.067, 19.108], [4.187, 6.041, 17.089], [2.849, 6.07, 19.087], [5.73, 6.905, 11.302], [8.446, 7.586, 17.363], [9.939, 0.003, 11.83], [7.904, 3.533, 12.827], [10.444, 0.839, 16.9], [1.382, 9.721, 13.052], [0.503, 1.48, 13.948], [1.622, 8.953, 10.72], [5.93, 4.869, 16.588], [1.533, 0.035, 15.079]]}, "structure_after_r2SCAN": {"cell_angstrom": [10.5, 10.5, 28.0], "elements": "Si Si O O O O Si Si O Si Si Si O O Si O O O O O Si Si Si O Si Si O O Si Si O Si O O O O O Si Si O O O O O O O O O O O Si O Si O O O Si O O O Si O O O O O O O O Si Si O O O O O O O O Hf Hf O Hf Hf O O Hf O O Hf Hf O O O Hf O O O O O O O Hf O O Hf Hf Hf Hf O O Hf Hf O O O Hf Hf O O O O O O Hf O O Hf Hf O O O O Hf O O Hf O O O Hf O Hf O Gd O Gd Gd O O O O O Gd", "tags": "0101000101110111110101010110000011101111000110111011010110100001100110101222221122222221122112121212111111122221122122211121221212122111112211111111111111", "positions_angstrom": [[0.085, 1.847, 6.359], [1.078, 8.155, 9.38], [5.733, 1.923, 9.022], [0.593, 1.841, 10.926], [9.48, 2.924, 5.728], [9.494, 8.159, 6.299], [8.336, 3.964, 6.355], [0.64, 7.36, 15.603], [6.788, 7.422, 6.069], [3.36, 4.141, 11.207], [6.789, 1.841, 10.211], [2.949, 7.84, 14.166], [6.843, 3.628, 5.78], [4.211, 5.429, 11.468], [2.487, 9.477, 11.896], [1.749, 4.374, 11.051], [1.332, 7.415, 14.179], [9.871, 6.427, 15.848], [8.656, 5.58, 6.25], [8.592, 10.093, 14.88], [0.212, 9.227, 6.65], [0.473, 3.416, 11.07], [4.4, 2.756, 8.627], [6.638, 5.102, 13.608], [8.275, 7.118, 6.731], [8.766, 7.572, 9.878], [3.089, 9.202, 15.151], [4.267, 8.167, 5.288], [3.259, 9.254, 6.038], [3.869, 7.798, 8.406], [1.657, 8.867, 5.927], [5.261, 3.991, 6.041], [5.872, 8.884, 12.527], [7.896, 6.552, 10.88], [3.169, 8.127, 12.597], [4.216, 2.88, 5.416], [2.876, 4.502, 16.876], [5.384, 10.362, 12.215], [0.354, 3.394, 13.949], [3.66, 3.269, 9.904], [1.594, 2.156, 5.81], [10.28, 0.24, 6.163], [2.362, 7.375, 8.834], [4.777, 8.044, 9.698], [0.276, 8.847, 16.234], [8.092, 7.309, 8.351], [8.38, 1.616, 9.645], [3.566, 3.056, 12.446], [6.782, 3.256, 10.946], [3.715, 9.208, 7.608], [6.077, 4.33, 14.877], [8.836, 9.071, 10.494], [5.203, 6.975, 5.967], [7.086, 3.076, 15.29], [8.313, 3.641, 7.935], [3.782, 10.46, 11.785], [8.974, 6.389, 17.315], [0.012, 2.103, 7.961], [10.38, 7.134, 9.798], [4.516, 6.73, 7.407], [3.172, 1.799, 6.087], [5.078, 5.465, 5.341], [3.427, 1.845, 7.698], [10.236, 3.959, 12.517], [9.784, 3.83, 10.006], [3.462, 0.288, 5.531], [4.916, 3.97, 7.653], [3.84, 6.671, 14.816], [6.346, 0.567, 11.098], [9.313, 2.744, 8.829], [3.206, 3.198, 13.971], [0.502, 9.185, 8.269], [0.072, 9.9, 18.496], [3.949, 4.592, 20.545], [1.473, 2.836, 22.302], [4.282, 6.341, 22.356], [9.532, 2.834, 22.357], [1.473, 6.339, 22.303], [2.946, 1.93, 14.957], [6.455, 8.083, 18.269], [2.839, 9.838, 20.83], [6.722, 9.84, 22.301], [5.427, 8.087, 21.931], [0.175, 4.583, 21.932], [3.949, 1.089, 20.546], [1.421, 8.089, 20.344], [0.174, 8.085, 21.931], [1.897, 7.078, 16.653], [8.356, 1.694, 12.839], [0.178, 1.084, 21.932], [8.09, 9.837, 20.829], [7.725, 1.134, 16.684], [5.652, 0.728, 13.607], [9.202, 1.086, 20.544], [3.663, 2.569, 16.842], [6.672, 8.085, 20.344], [2.416, 0.876, 17.082], [1.473, 9.836, 22.302], [7.823, 9.905, 18.616], [6.723, 6.34, 22.304], [9.892, 3.694, 15.2], [2.74, 9.35, 18.553], [6.556, 4.66, 18.22], [4.523, 3.705, 14.832], [5.29, 3.015, 18.079], [1.156, 8.163, 18.323], [1.418, 4.727, 18.271], [2.838, 6.34, 20.83], [5.424, 1.087, 21.932], [4.281, 9.837, 22.356], [6.719, 2.836, 22.301], [7.375, 1.142, 14.353], [9.002, 9.909, 16.818], [9.532, 6.335, 22.354], [1.422, 4.588, 20.346], [4.994, 8.091, 16.811], [8.088, 2.834, 20.83], [8.089, 6.335, 20.829], [4.279, 2.841, 22.358], [5.371, 9.871, 18.508], [2.477, 2.83, 18.692], [4.993, 0.995, 16.66], [9.199, 4.583, 20.546], [7.788, 2.832, 18.657], [2.839, 2.84, 20.829], [6.671, 1.087, 20.345], [0.025, 3.21, 18.057], [5.424, 4.589, 21.933], [8.941, 2.912, 16.716], [6.669, 4.589, 20.346], [5.333, 6.267, 18.465], [1.422, 1.09, 20.345], [9.2, 8.086, 20.542], [3.959, 9.81, 16.984], [8.308, 4.869, 17.056], [-0.112, 6.352, 18.276], [6.415, 1.147, 18.211], [1.838, 4.088, 14.147], [3.95, 8.089, 20.543], [9.532, 9.835, 22.356], [0.904, 1.297, 18.291], [7.856, 6.382, 18.765], [3.99, 6.276, 16.782], [2.576, 6.356, 18.782], [5.594, 7.119, 11.347], [8.183, 7.892, 17.015], [9.727, 0.296, 11.611], [8.053, 4.496, 11.971], [10.222, 1.148, 16.627], [1.276, 9.989, 12.856], [0.466, 1.83, 13.752], [1.638, 9.134, 10.567], [5.773, 5.176, 16.286], [1.316, 0.301, 14.881]]}, "run_times": ["melt and quench of 2 cells with the learned potential PET-MAD, 64 runs (154 atoms): 1,945 to 4,539 s each on 4 vCPUs (AMD EPYC, Intel Xeon).", "r²SCAN relaxation in VASP, 128 runs (154 atoms): 628 to 22,147 s each on 16 vCPUs (AMD EPYC, Intel Xeon).", "HSE06 single point in VASP, 4 runs (154 atoms): 990 to 1,889 s each on 16 vCPUs (AMD EPYC)."]}